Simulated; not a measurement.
{"material": "amorphous SiO₂/largely crystalline HfO₂ with an oxide layer of 50% Ce and 50% Sr", "family": "dipole layers between amorphous silica and largely crystalline hafnia", "design": {"dopant": "Sr", "codopant": "Ce", "share": 50}, "added_cations_1e14_per_cm2": {"Ce": 3.63, "Sr": 3.63}, "method": "Learned potentials made this structure. NEP89 quenched the two films, and PET-MAD relaxed them, and then, with every mass set to 25 u, melted the middle of the stack at 5000 K, held it at 3200 K for 4.5 ps, cooled it to 1400 K in 9 ps and then to 100 K, and relaxed it. r²SCAN at 500 eV (PAW, Γ point, dipole correction) then relaxed it for up to 12 steps, towards 0.12 eV/Å. Atoms tagged 0 stayed where the potentials put them, and those tagged 2 moved as one body. The undoped stacks' and crystalline oxides' values were calculated beforehand in the DFT code, with the same PAW files. A threshold shift is the vacuum step of a blank, which is the same stack with a layer of HfO₂, less this stack's.", "check_against_measurements": "This method missed its check: for six elements, differences between mean shifts were 0.32 V off, where 0.25 was allowed and predicting no change gives 0.44. That supports a large change's direction, and not its size. The other quantities are unchecked. No measured shift was compared for Ce. Measured with Sr alone, in other stacks: the most negative of five caps of unknown dose (Kirsch et al., Applied Physics Letters, 2008), whose shifts were 0.25 to 0.6 V in size (Sivasubramani et al., VLSI Symposium 2007).", "limits": "There is no silicon channel, gate metal or fixed charge, and the layer was put at the interface by hand. The potentials have no explicit long-range electrostatics. PET-MAD's energies favour large dipoles more than r²SCAN's do, so it probably exaggerates differences between layers. The slab's free faces can set its gap. The melt's height is fixed by an assumed volume for each oxide, which the added thickness mostly repeats.", "note": "This is one small glass. Its step scatters from glass to glass by 0.6 to 1.2 V, depending on the layer, so only the mean of many is a prediction. A state's shares are as the DFT code divides it among the atoms, and another division would give other shares.", "zero_of_the_shifts": "The blank only adds HfO₂ to HfO₂, which should shift nothing, yet its vacuum step lies 0.26 ± 0.05 V from that of the stack with no layer, for an unknown cause. So the zero of these shifts is unsure by about that much, and those from the blank were mostly more negative than the measured ones.", "threshold_shift_of_all_cells_V": {"mean": -0.709, "standard_error": 0.071, "cells": 123, "mean_from_the_stack_with_no_layer": -0.44}, "r2SCAN": {"vacuum_step_hafnia_less_silica_eV": -2.216, "slab_gap_eV": 0.802, "highest_filled_state_shares": {"Si": 0.04, "O": 0.94, "Hf": 0.0, "Ce": 0.0, "Sr": 0.01}, "lowest_empty_state_shares": {"Si": 0.0, "O": 0.04, "Hf": 0.0, "Ce": 0.96, "Sr": 0.0}, "threshold_shift_V": 0.82, "largest_force_left_eV_per_angstrom": 0.307, "dopants": {"Ce": {"effective_coordination_number": 4.57, "oxygen_bond_angstrom": 2.203, "share_of_its_oxygens_on_Si": 0.32, "share_of_its_oxygens_on_Hf": 0.68}, "Sr": {"effective_coordination_number": 5.28, "oxygen_bond_angstrom": 2.556, "share_of_its_oxygens_on_Si": 0.94, "share_of_its_oxygens_on_Hf": 0.12}}, "Si_O_Si_bridges": 40, "oxygens_on_one_Si": 16, "O_O_bonds": 0}, "structure_from_the_learned_potentials": {"cell_angstrom": [10.5, 10.5, 29.0], "elements": "Si O O Si O O O O O O O O O O Si O O O O Si O Si O Si O O O Si O O Si O Si Si O O O O O Si O O Si Si Si Si Si O O O O O O Si Si O O O Si Si Si Si O O O O O O Si Si O O O O Hf O O Hf Hf O O Hf O O O O O Hf Hf O O Hf Hf O O Hf O O O O O Hf O O O Hf Hf Hf O O Hf O O O Hf O O O O O O O O Hf O Hf Hf Hf Hf O O O O O O O O Hf Hf Hf Hf O O O Ce O O O O O Ce O O Ce O O O Sr Ce Sr O Sr O Sr", "tags": "10011111001101001000000010101101100110010001010000011001001111001111100122122122222111111222112121112121222112121222112211221121211122121222111111111111111111111111", "positions_angstrom": [[6.093, 5.885, 9.591], [6.033, 1.217, 6.118], [3.886, 8.082, 8.433], [3.53, 5.862, 11.376], [0.731, 2.982, 10.074], [0.487, 8.58, 12.025], [10.025, 0.724, 9.52], [8.994, 3.19, 8.917], [4.447, 2.524, 7.844], [1.002, 2.716, 5.081], [2.509, 4.977, 10.467], [8.956, 2.23, 11.416], [8.086, 0.843, 7.803], [1.529, 7.912, 9.609], [3.244, 1.565, 8.374], [6.092, 9.52, 7.65], [2.716, 9.372, 14.266], [9.304, 9.105, 7.852], [6.905, 5.936, 5.846], [1.547, 9.244, 5.684], [5.449, 5.414, 8.097], [9.769, 4.477, 8.313], [0.288, 3.91, 7.213], [2.596, 6.413, 5.808], [6.83, 10.32, 16.649], [10.462, 9.365, 5.405], [8.552, 6.155, 19.551], [6.982, 0.121, 6.82], [6.899, 8.672, 12.048], [4.755, 6.291, 10.474], [2.14, 1.703, 5.696], [2.764, 7.268, 11.88], [9.575, 1.733, 15.147], [4.805, 9.402, 8.621], [7.857, 9.764, 5.751], [0.632, 4.506, 12.2], [8.787, 3.016, 14.544], [8.753, 5.523, 7.623], [1.642, 5.239, 5.209], [2.49, 0.928, 11.29], [5.622, 3.816, 5.945], [9.032, 7.354, 5.789], [8.516, 5.862, 6.059], [7.362, 10.014, 15.163], [4.952, 2.414, 6.293], [8.323, 7.002, 15.12], [9.152, 8.893, 6.217], [4.192, 6.049, 5.788], [2.104, 0.169, 5.144], [2.278, 7.878, 5.102], [9.487, 4.816, 5.198], [2.851, 1.69, 9.904], [2.673, 9.799, 11.064], [5.515, 5.344, 6.46], [2.284, 7.912, 8.185], [5.398, 9.501, 10.131], [2.138, 6.531, 7.362], [2.01, 1.713, 7.332], [8.892, 10.339, 8.787], [1.78, 8.406, 11.135], [0.968, 4.492, 10.61], [9.753, 2.284, 10.046], [3.814, 0.082, 8.212], [1.738, 9.137, 7.288], [10.471, 5.298, 9.58], [1.102, 1.264, 12.03], [7.017, 4.918, 10.417], [3.568, 1.498, 12.358], [6.829, 8.686, 10.474], [0.465, 4.179, 5.623], [3.65, 2.209, 5.346], [8.057, 9.704, 10.021], [7.277, 10.022, 23.853], [2.03, 3.011, 23.87], [7.486, 8.043, 19.789], [2.03, 10.016, 23.858], [4.473, 6.508, 23.919], [2.177, 8.065, 19.714], [5.902, 3.011, 22.379], [9.717, 3.015, 23.916], [7.277, 3.018, 23.846], [0.657, 10.016, 22.386], [9.719, 6.518, 23.91], [3.308, 3.103, 19.56], [9.39, 4.664, 17.205], [1.2, 9.92, 20.085], [3.952, 0.002, 16.761], [5.266, 1.342, 15.933], [7.084, 4.746, 19.769], [2.029, 6.518, 23.869], [4.473, 3.006, 23.914], [0.659, 3.017, 22.395], [2.162, 4.653, 19.85], [8.274, 3.284, 18.995], [10.042, 4.766, 22.101], [5.168, 9.931, 18.325], [2.066, 8.264, 21.907], [2.469, 4.47, 14.803], [3.928, 0.204, 19.669], [6.575, 9.996, 20.014], [7.314, 8.265, 21.902], [10.077, 6.482, 18.22], [10.04, 8.267, 22.095], [0.873, 6.515, 20.284], [2.069, 4.768, 21.914], [8.572, 8.266, 23.484], [3.321, 1.258, 23.492], [7.24, 1.492, 19.621], [3.393, 6.181, 19.526], [7.315, 4.774, 21.897], [2.396, 1.365, 19.798], [4.472, 10.008, 23.917], [1.08, 7.877, 18.088], [9.718, 10.016, 23.909], [8.568, 1.266, 23.481], [7.312, 1.267, 21.895], [9.165, 0.991, 19.228], [6.052, 6.533, 20.261], [10.041, 1.269, 22.097], [4.786, 1.259, 22.095], [1.242, 1.461, 18.104], [6.122, 0.284, 14.371], [4.791, 4.762, 22.104], [3.321, 8.258, 23.492], [6.134, 3.036, 20.353], [4.87, 6.639, 18.228], [8.569, 4.766, 23.484], [10.233, 2.945, 18.403], [5.903, 10.012, 22.384], [0.728, 2.978, 20.273], [3.813, 8.408, 18.553], [9.398, 1.924, 16.759], [2.065, 1.271, 21.907], [4.789, 8.26, 22.101], [6.182, 5.034, 18.012], [7.279, 6.517, 23.863], [9.221, 7.165, 16.499], [0.66, 6.517, 22.392], [5.908, 6.512, 22.389], [3.324, 4.759, 23.497], [2.266, 0.185, 15.532], [5.925, 1.495, 18.064], [0.898, 4.722, 18.327], [3.985, 5.071, 12.72], [4.518, 5.084, 14.874], [6.303, 8.108, 18.169], [7.565, 8.454, 14.865], [4.142, 6.391, 16.399], [0.664, 1.608, 14.763], [0.628, 9.757, 16.188], [2.063, 2.951, 13.418], [5.753, 3.272, 15.568], [8.761, 0.323, 14.714], [10.349, 10.05, 18.084], [7.142, 5.822, 15.246], [3.48, 1.806, 15.023], [9.195, 8.462, 18.964], [8.515, 4.562, 12.292], [7.701, 3.958, 16.377], [4.699, 9.639, 12.7], [6.821, 7.39, 9.5], [9.339, 10.388, 12.148], [9.277, 6.6, 13.908], [1.022, 7.447, 14.142]]}, "structure_after_r2SCAN": {"cell_angstrom": [10.5, 10.5, 29.0], "elements": "Si O O Si O O O O O O O O O O Si O O O O Si O Si O Si O O O Si O O Si O Si Si O O O O O Si O O Si Si Si Si Si O O O O O O Si Si O O O Si Si Si Si O O O O O O Si Si O O O O Hf O O Hf Hf O O Hf O O O O O Hf Hf O O Hf Hf O O Hf O O O O O Hf O O O Hf Hf Hf O O Hf O O O Hf O O O O O O O O Hf O Hf Hf Hf Hf O O O O O O O O Hf Hf Hf Hf O O O Ce O O O O O Ce O O Ce O O O Sr Ce Sr O Sr O Sr", "tags": "10011111001101001000000010101101100110010001010000011001001111001111100122122122222111111222112121112121222112121222112211221121211122121222111111111111111111111111", "positions_angstrom": [[5.954, 5.858, 9.618], [6.033, 1.217, 6.118], [3.886, 8.082, 8.433], [3.455, 5.911, 11.498], [0.596, 2.992, 10.572], [0.254, 8.444, 11.881], [9.978, 0.749, 9.564], [9.046, 3.216, 9.033], [4.447, 2.524, 7.844], [1.002, 2.716, 5.081], [2.359, 4.833, 10.99], [8.76, 2.109, 11.504], [8.086, 0.843, 7.803], [1.472, 7.892, 9.566], [3.244, 1.565, 8.374], [6.092, 9.52, 7.65], [2.085, 8.929, 14.229], [9.304, 9.105, 7.852], [6.905, 5.936, 5.846], [1.547, 9.244, 5.684], [5.449, 5.414, 8.097], [9.769, 4.477, 8.313], [0.288, 3.91, 7.213], [2.596, 6.413, 5.808], [6.386, 10.093, 16.717], [10.462, 9.365, 5.405], [7.624, 5.658, 19.67], [6.982, 0.121, 6.82], [6.857, 8.655, 12.06], [4.522, 6.241, 10.374], [2.14, 1.703, 5.696], [2.623, 7.303, 11.855], [8.891, 1.335, 15.152], [4.805, 9.402, 8.621], [7.857, 9.764, 5.751], [0.034, 4.91, 12.243], [8.146, 2.652, 14.578], [8.753, 5.523, 7.623], [1.642, 5.239, 5.209], [2.336, 0.857, 11.25], [5.622, 3.816, 5.945], [9.032, 7.354, 5.789], [8.516, 5.862, 6.059], [6.724, 9.667, 15.206], [4.952, 2.414, 6.293], [7.619, 6.666, 15.298], [9.152, 8.893, 6.217], [4.192, 6.049, 5.788], [2.104, 0.169, 5.144], [2.278, 7.878, 5.102], [9.487, 4.816, 5.198], [2.719, 1.643, 9.887], [2.594, 9.738, 11.07], [5.515, 5.344, 6.46], [2.284, 7.912, 8.185], [5.354, 9.48, 10.151], [2.138, 6.531, 7.362], [2.01, 1.713, 7.332], [8.883, 10.337, 8.794], [1.617, 8.388, 11.092], [0.74, 4.598, 10.828], [9.663, 2.258, 10.206], [3.814, 0.082, 8.212], [1.738, 9.137, 7.288], [10.58, 5.284, 9.502], [0.882, 0.909, 11.99], [6.784, 4.857, 10.494], [3.212, 1.585, 12.411], [6.782, 8.673, 10.48], [0.465, 4.179, 5.623], [3.65, 2.209, 5.346], [8.007, 9.669, 9.992], [6.356, 9.504, 23.981], [1.108, 2.492, 23.998], [6.576, 7.552, 19.917], [1.108, 9.497, 23.986], [3.551, 5.99, 24.047], [1.236, 7.592, 19.844], [4.98, 2.493, 22.506], [8.795, 2.496, 24.044], [6.355, 2.5, 23.974], [-0.265, 9.498, 22.514], [8.797, 6.0, 24.038], [2.384, 2.56, 19.739], [8.59, 4.277, 17.277], [0.238, 9.413, 20.217], [3.242, -0.586, 16.784], [4.545, 0.849, 16.07], [6.163, 4.242, 19.842], [1.108, 6.0, 23.996], [3.551, 2.487, 24.042], [-0.263, 2.499, 22.523], [1.28, 4.136, 19.985], [7.323, 2.802, 18.954], [9.12, 4.247, 22.229], [4.172, 9.441, 18.542], [1.144, 7.745, 22.034], [2.153, 4.241, 14.376], [2.93, -0.357, 19.864], [5.636, 9.508, 20.177], [6.392, 7.747, 22.029], [9.2, 6.001, 18.408], [9.118, 7.749, 22.223], [-0.05, 6.012, 20.398], [1.147, 4.25, 22.041], [7.65, 7.748, 23.611], [2.4, 0.74, 23.619], [6.349, 0.974, 19.724], [2.475, 5.663, 19.613], [6.394, 4.255, 22.025], [1.414, 0.848, 19.95], [3.551, 9.49, 24.045], [0.158, 7.418, 18.218], [8.797, 9.498, 24.037], [7.647, 0.748, 23.608], [6.391, 0.748, 22.023], [8.266, 0.556, 19.285], [5.126, 6.021, 20.368], [9.119, 0.751, 22.224], [3.864, 0.741, 22.223], [0.321, 0.956, 18.256], [5.4, -0.148, 14.481], [3.869, 4.244, 22.232], [2.4, 7.74, 23.62], [5.27, 2.521, 20.466], [3.976, 6.168, 18.362], [7.647, 4.247, 23.611], [9.35, 2.422, 18.526], [4.981, 9.493, 22.512], [-0.202, 2.467, 20.412], [2.857, 7.897, 18.676], [8.695, 1.506, 16.763], [1.144, 0.752, 22.035], [3.867, 7.741, 22.229], [5.291, 4.579, 18.082], [6.357, 5.999, 23.99], [8.301, 6.847, 16.774], [-0.262, 5.998, 22.52], [4.986, 5.994, 22.517], [2.403, 4.241, 23.625], [1.576, -0.364, 15.543], [4.974, 0.914, 18.203], [0.021, 4.196, 18.471], [4.184, 5.584, 12.919], [4.111, 4.861, 14.932], [5.379, 7.678, 18.304], [6.797, 8.073, 14.957], [3.403, 6.002, 16.469], [-0.05, 1.122, 14.694], [-0.09, 9.341, 16.293], [1.498, 2.449, 13.49], [5.079, 2.781, 15.655], [8.095, -0.058, 14.664], [9.395, 9.525, 18.078], [6.456, 5.434, 15.331], [2.713, 1.337, 15.157], [8.309, 8.017, 19.212], [8.066, 4.371, 12.412], [6.98, 3.482, 16.443], [4.446, 9.042, 12.696], [6.721, 7.34, 9.566], [9.101, 10.213, 12.221], [8.668, 6.305, 14.157], [0.488, 6.828, 13.754]]}, "run_times": ["melt and quench of 2 cells with the learned potential PET-MAD, 64 runs (164 atoms): 2,319 to 6,924 s each on 4 vCPUs (AMD EPYC, Intel Xeon).", "r²SCAN relaxation, 128 runs (164 atoms): 512 to 8,379 s each on 16 vCPUs (AMD EPYC, Intel Xeon).", "HSE06 single point, 4 runs (164 atoms): 915 to 1,430 s each on 16 vCPUs (Intel Xeon)."]}